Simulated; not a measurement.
{"formula": "AlIr2O6", "space_group": "P321", "property": "electric field gradients and quadrupole couplings", "method": {"name": "r²SCAN", "program": "dft", "known_error": "These runs use the DFT code's usual PAW data, as the ground state did."}, "notes": ["The gradients are for atoms at rest. Vzz is the tensor's principal value of largest size. A coupling is the size of eQVzz/h, for the isotope's tabulated quadrupole moment Q (Stone, IAEA, INDC(NDS)-0833, 2021). A site's number counts its element's sites in the structure's order.", "Spin–orbit coupling is left out, which can move the gradients at and beside Ir. In our tests it moved some heavy elements' by next to nothing, and Bi's in Bi₂Se₃ by over half.", "The gradient at Ir depends on how its open d shell is filled, which spin–orbit coupling, left out here, can change. In our tests on four salts of Fe with nearly degenerate d orbitals, the splittings were mostly 1.6 to 3 times too large.", "The remaining notes are on the crystal's structure and ground state.", "Without a U, r²SCAN can turn an insulating oxide or halide with moments into a metal.", "The magnetic orders were compared without spin–orbit coupling, which is strong on Ir, and can change which is lowest.", "r²SCAN can give a metal moments that are too large, or that the real one lacks, and can choose the wrong order."], "caution": "Some of these results are doubtful; see the notes after them.", "structure": {"cell": {"a": 8.5, "c": 4.258}, "sites": [["Al", "1a", 0, 0, 0], ["Al", "2d", "1/3", "2/3", 0.4931], ["Ir", "3e", 0.3459, 0, 0], ["Ir", "3f", 0.6805, 0, 0.5], ["O", "6g", 0.1025, 0.215, 0.2307], ["O", "6g", 0.1193, 0.5738, 0.2557], ["O", "6g", 0.2158, 0.4519, 0.7286]], "relaxed_in": "r²SCAN", "starting_structure": "a calculated one from the Alexandria database"}, "values": {"sites": {"Al1": {"Vzz_1e21_V_per_m2": 0.98, "asymmetry": 0.06, "isotope": "27Al", "quadrupole_coupling_size_MHz": 3.47, "highest_NQR_line_MHz": 1.04}, "Al2": {"Vzz_1e21_V_per_m2": 0.59, "asymmetry": 0.45, "isotope": "27Al", "quadrupole_coupling_size_MHz": 2.08, "highest_NQR_line_MHz": 0.601}, "Ir1": {"Vzz_1e21_V_per_m2": 17.6, "asymmetry": 0.87, "isotope": "191Ir", "quadrupole_coupling_size_MHz": 348, "highest_NQR_line_MHz": 195}, "Ir2": {"Vzz_1e21_V_per_m2": -20.7, "asymmetry": 0.86, "isotope": "191Ir", "quadrupole_coupling_size_MHz": 409, "highest_NQR_line_MHz": 228}, "O1": {"Vzz_1e21_V_per_m2": 8.83, "asymmetry": 0.61, "isotope": "17O", "quadrupole_coupling_size_MHz": 5.47, "highest_NQR_line_MHz": 1.54}, "O2": {"Vzz_1e21_V_per_m2": 8.81, "asymmetry": 0.58, "isotope": "17O", "quadrupole_coupling_size_MHz": 5.45, "highest_NQR_line_MHz": 1.55}, "O3": {"Vzz_1e21_V_per_m2": 8.87, "asymmetry": 0.65, "isotope": "17O", "quadrupole_coupling_size_MHz": 5.49, "highest_NQR_line_MHz": 1.54}}}, "ground_state": {"method": "r²SCAN", "program": "dft", "energy_above_hull_meV_per_atom": 56, "magnetic_order": "antiferromagnetic", "kind_of_order_is_decided_in_this_method": false}, "notes_on_the_results": {"notes": ["By Löwdin's projections in the DFT code, Ir1's d orbitals hold 6.91 electrons, and dxy + dx²−y² − (dxz + dyz)/2 − dz² is +0.20, with z along the axis of Vzz; Ir2's d orbitals hold 6.93 electrons, and dxy + dx²−y² − (dxz + dyz)/2 − dz² is −0.24, with z along the axis of Vzz. These counts move charge from anions to cations, so they compare only between sites with like neighbours, and to about 0.03 electron. A positive imbalance makes Vzz more positive, but uneven p orbitals, which aren't counted, often outweigh it.", "The gradient at Ir1 and Ir2 is less sure than the known error says.", "At Al1, Al2, O1, O2 and O3, a coarser mesh of k-points may change the gradient by up to a quarter, or by 0.04 × 10²¹ V/m² where it is small.", "The gradients are those of the magnetic state, whose order, uneven filling of the orbitals or slight distortion can give a site a gradient or an asymmetry that the structure's symmetry forbids. Where it makes a site's atoms differ, the largest is given. Vzz runs from +14.8 to +17.6 at Ir1, from −20.7 to +15.5 at Ir2, from +8.34 to +8.83 at O1, from +8.17 to +8.81 at O2 and from +8.31 to +8.87 at O3. An NQR line leaves out the hyperfine field of that order, which would split it.", "Where the asymmetry is near 1, Vzz's sign and axis say little.", "The remaining notes are on the crystal's structure and ground state.", "The magnetic order is undecided, since the lowest states are too close to rank with confidence.", "In its magnetic order, a distortion strains the crystal by up to 0.3% and shifts atoms by up to 0.02 Å, which is averaged out in the structure that is given."]}, "run_times": {"this_property": ["r²SCAN single point with electric field gradients (54 atoms, 192 k-points, spin-polarised): 2.9 min on 16 vCPUs (Intel Xeon).", "r²SCAN single point with electric field gradients on a coarser k-mesh as a check (54 atoms, 112 k-points, spin-polarised): 4.9 min on 16 vCPUs (Intel Xeon).", "r²SCAN single point (54 atoms, 180 k-points, spin-polarised): 6.3 min on 16 vCPUs (AMD EPYC).", "Together these used 3.8 vCPU-hours."]}}